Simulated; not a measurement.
{"formula": "Cs2Cu3NiF10", "space_group": "P-1", "property": "magnetic ordering temperature, exchange couplings and magnons", "method": {"name": "r²SCAN+U (U = 3 eV on Cu and 2.4 eV on Ni) fit to collinear orders' energies, with a classical Monte Carlo", "program": "The DFT code and UppASD 6.0.2", "known_error": "On oxides and fluorides with a U it was mostly too low, and came within a quarter of the measured ordering temperature for 7 of 9 in our first test but only 1 of 11 in a second, where it gave 0.1 to 2 times the measured one, and it was far too high for a ferromagnetic iodide."}, "notes": ["The couplings are from the energies of collinear orders, with the relaxed crystal held. 12 runs were made, in cells of up to 32 atoms. The k-meshes have 24 to 48 points.", "The Curie–Weiss temperature is much rougher than an ordering temperature, and can have the wrong sign where couplings compete.", "With a U the couplings and magnons may still be too strong. Classical spins order too low, which can hide that in the temperature.", "An element's sites are numbered as they come in the structure.", "The remaining notes are on the crystal's structure and ground state.", "In our tests on five chlorides and bromides, the gap in r²SCAN with a U was up to 1.5 eV too narrow. We have tested no fluoride, whose gap may be several eV too narrow.", "r²SCAN+U can choose the wrong magnetic order, or give one to a crystal that really has none.", "Where Cu is beyond divalent, the gap and the moments can be false: r²SCAN with a U gave both to LaCuO₃, whose films are paramagnetic metals (Wang et al., arXiv:2504.07369, 2025)."], "values": {"curie_temperature_K": null}, "structure": {"cell": {"a": 6.466, "b": 6.81, "c": 7.14, "alpha": 98.48, "beta": 116.5, "gamma": 110.67}, "sites": [["Cs", "2i", 0.2268, 0.3688, 0.6297], ["Cu", "1a", 0, 0, 0], ["Cu", "1c", 0, 0.5, 0], ["Cu", "1d", 0.5, 0, 0], ["Ni", "1f", 0.5, 0, 0.5], ["F", "2i", 0.1311, 0.7261, 0.9044], ["F", "2i", 0.1926, 0.035, 0.3045], ["F", "2i", 0.2831, 0.6658, 0.3044], ["F", "2i", 0.3165, 0.1886, 0.0176], ["F", "2i", 0.3521, 0.9464, 0.6914]], "relaxed_in": "r²SCAN+U (U = 3 eV on Cu and 2.4 eV on Ni)", "starting_structure": "a calculated one from the Alexandria database"}, "ground_state": {"method": "r²SCAN+U", "program": "dft", "energy_above_hull_meV_per_atom": 0, "magnetic_order": "ferrimagnetic"}, "notes_on_the_results": {"notes": ["Without a U, this fit gave KCuF₃ five times its measured temperature, so with spins on Cu none of the figures below is given as a value.", "They are fitted to E = −Σ J e·e over pairs of unit vectors, so a positive J favours parallel spins. There are 7 couplings, out to 5.5 Å, which take in those of longer bonds. The fit misses the energies by 0.04 meV per spin, where those energies span 20 meV per spin. The spins are Cu1 1.0, Cu2 1.0, Cu3 1.0 and Ni 2.0 μB, by the orders' net moments.", "The chief couplings in meV, each with the first atom's number of such neighbours and how their spins lie: Cu1–Cu3 +0.05 (2 at 3.23 Å, parallel); Cu1–Cu2 −0.20 (2 at 3.40 Å, parallel); Cu3–Ni −5.83 (2 at 3.57 Å, opposed); Cu1–Ni −6.99 (2 at 3.59 Å, opposed); Cu2–Ni −7.04 (2 at 3.62 Å, opposed); Cu2–Cu3 −0.82 (2 at 3.78 Å, parallel), +0.07 (2 at 5.46 Å, parallel).", "All of one atom's couplings add up to: Cu1 +13.7, Cu2 +12.2, Cu3 +10.3, Ni +39.7 meV. In such a sum each counts as positive where it favours this order. In the model, parallel spins lie 20 meV per spin above this order, with the structure held.", "In the model this order is stable against every small turn, so no spiral, canting or other order lies lower.", "In a classical Monte Carlo (UppASD) it orders at 43 K, against 87 K in mean field. The Curie–Weiss temperature is −90 K for these classical spins. In a ferrimagnet the Curie–Weiss temperature describes only the susceptibility far above the transition, and says little about the transition itself.", "Magnons, by UppASD's linear spin-wave theory without anisotropy: their band is 40 meV wide, and the stiffness D of ħω = Dq² is 233 meV Å², the geometric mean of three principal values that run from 120 to 690. That is an exchange stiffness A of 0.38 pJ/m.", "With the same couplings, quantum spins that all had one S would have mean-field and Curie–Weiss temperatures (S + 1)/S times as large as these classical ones. But the model's moments differ in size, and if the real spins do too, no such factor holds."]}, "run_times": {"this_property": ["r²SCAN+U single point, 12 runs (spin-polarised): from 7 s (16 atoms, 48 k-points) to 48 s (32 atoms, 24 k-points) on 16 vCPUs, summing to 3.7 min.", "UppASD, classical Heisenberg Monte Carlo temperature scan with the model's ground state and spin waves (4 spins and 14 couplings per cell, supercells of some thousands of spins): 19 s on 16 vCPUs (AMD EPYC).", "Together these used 64 vCPU-minutes."]}}